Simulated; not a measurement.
{"series": "Permittivity and gap: rutile TiO₂ with 2 Ga for Ti and 1 M for Ti in 16 formula units, in the lowest arrangement found, stress-free", "what_changes": "M", "about": "These values are gathered from the members' own records, and the series may have further members that aren't given here. A pair of members is compared in the methods that have both. The methods disagree on it if two put it in opposite orders, each by more than any stated margin, and it's otherwise too close to tell if one is within that margin. Signs are counted likewise. A percentage is null where the mean size is within the margin. Agreement between methods doesn't show that they're right.", "quantities": [{"quantity": "1000 over the mean static permittivity", "methods_and_checks": ["DFT in VASP at 0 K, in small ordered cells, from structures that the learned potential PET-MAD proposed. Each functional has its own relaxations. A ferroelectric cell's permittivity is that of one frozen domain. So a dopant or strain that makes it more polar can lower it here, and yet raise it at room temperature, by bringing the Curie point nearer. No such permittivity has a check against measurements. Of the checks against measurements that bear on such cells, r²SCAN+rVV10 passed 1 and missed 3, as the members' records say. It missed the check of changes with doping and alloying. A doped cell is one arrangement in one shape of cell, either of which can decide the sign of a change. Undoped rutile TiO₂ is much too soft here. Its permittivity in r²SCAN+rVV10 is about 270 along a and 440 along c, against a measured 90 and 167 at room temperature, and 115 and 251 at 4 K (Samara and Peercy). So it probably turns polar too readily with strain or dopants. In PBEsol even the stress-free crystal distorts, by its vibration at (½, ½, ¼), which the real one doesn't."], "agreement": {"margin": 0.3, "all methods": {"on_each_pair's_order": {"agree": 0, "disagree": 1}}}}, {"quantity": "the permittivity between fields of ±1 MV/cm along the most polarisable axis", "methods_and_checks": ["DFT in VASP at 0 K, in small ordered cells, from structures that the learned potential PET-MAD proposed. Each functional has its own relaxations. Of the checks against measurements that bear on such cells, r²SCAN+rVV10 passed none and missed 1, as the members' records say. A doped cell is one arrangement in one shape of cell, either of which can decide the sign of a change."], "agreement": {"margin": 5.5, "all methods": {"on_each_pair's_order": {"agree": 1, "disagree": 0}}}}, {"quantity": "the gap, in eV", "methods_and_checks": ["DFT in VASP at 0 K, in small ordered cells, from structures that the learned potential PET-MAD proposed. Each functional has its own relaxations, but for the hybrids and any G₀W₀, which are on the r²SCAN+rVV10 structures. Of the checks against measurements that bear on such cells, HSE06 passed 1 and missed none, as the members' records say. A doped cell is one arrangement in one shape of cell, either of which can decide the sign of a change."], "agreement": {"margin": 0.02, "all methods": {"on_each_pair's_order": {"agree": 1, "disagree": 0}}, "HSE06 against r²SCAN+rVV10": {"on_each_pair's_order": {"agree": 1, "disagree": 0}, "mean_difference": 1.08, "mean_absolute_difference_as_percent_of_the_mean_size": 50.9}, "dielectric-dependent hybrid against r²SCAN+rVV10": {"on_each_pair's_order": {"agree": 1, "disagree": 0}, "mean_difference": 0.84, "mean_absolute_difference_as_percent_of_the_mean_size": 39.4}}}]}